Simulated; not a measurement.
{"formula": "Te2O5", "space_group": "P2_1", "property": "dielectric response", "method": {"name": "r²SCAN perturbation theory, at 0 K", "program": "dft", "known_error": "In our tests against measurements, in r²SCAN, electronic permittivities of main-group and closed-shell compounds were typically 4% too high (65 crystals), and static ones under 20 were 4% off (85, mostly measured at room temperature)."}, "notes": ["The indices and the reflectance, at normal incidence, hold well below the gap and above the vibrations, and the polarisability is by Clausius and Mossotti's relation. A single permittivity is a mean over directions, and the single index and the reflectance follow from the mean electronic permittivity. The principal indices are listed lowest first, and the birefringence is their spread.", "Tensors have x along a and y in the plane of a and b, and a Born tensor is that of the atom at its site's listed position, with a row for each direction of the field. An element's sites are numbered in the structure's order.", "The listed frequencies are harmonic, at Γ and transverse, with each degenerate set given once. Stability away from Γ wasn't calculated.", "The static permittivity is for a cell that keeps its shape, so it leaves out any part from a piezoelectric strain.", "The values leave out spin–orbit coupling.", "The remaining notes are on the crystal's structure and ground state.", "The gap in r²SCAN is typically 20 to 30% too narrow, by our tests."], "structure": {"cell": {"a": 5.411, "b": 4.73, "c": 8.028, "beta": 103.82}, "sites": [["Te", "2a", 0.1379, 0, 0.3785], ["Te", "2a", 0.2562, 0.3864, 0.0106], ["O", "2a", 0.0335, 0.6474, 0.0966], ["O", "2a", 0.1222, 0.347, 0.4884], ["O", "2a", 0.1676, 0.5795, 0.7931], ["O", "2a", 0.333, 0.2075, 0.2237], ["O", "2a", 0.4694, 0.1466, 0.9084]], "relaxed_in": "r²SCAN", "starting_structure": "a measured one from the Crystallography Open Database"}, "values": {"static_permittivity": 14.0, "electronic_permittivity": 4.27, "ionic_permittivity": 9.7, "refractive_index": 2.07, "principal_refractive_indices": [1.92, 2.075, 2.198], "birefringence": 0.278, "reflectance_below_the_gap": 0.121, "electronic_polarisability_Å3_per_formula_unit": 12.4, "static_permittivity_tensor": [[11.7, 0, -4.7], [0, 14.5, 0], [-4.7, 0, 15.8]], "electronic_permittivity_tensor": [[4.04, 0, -0.53], [0, 4.31, 0], [-0.53, 0, 4.47]], "born_charges_e": [{"site": "Te1", "mean": 4.63, "tensor": [[3.77, 0.33, -1.27], [2.04, 4.38, -0.1], [-1.8, -0.08, 5.75]]}, {"site": "Te2", "mean": 5.68, "tensor": [[6.31, 0.03, -0.42], [-0.52, 5.87, 0.86], [0.05, -1.05, 4.85]]}, {"site": "O1", "mean": -2.05, "tensor": [[-2.07, 0.81, 0.1], [1.03, -2.36, -0.38], [-0.14, -0.15, -1.71]]}, {"site": "O2", "mean": -2.19, "tensor": [[-1.73, 0.59, 0.64], [1.32, -2.73, -1.16], [1.71, -1.56, -2.12]]}, {"site": "O3", "mean": -1.83, "tensor": [[-1.54, 0.01, -0.62], [0.41, -1.21, 0.48], [-0.69, 0.19, -2.74]]}, {"site": "O4", "mean": -2.11, "tensor": [[-1.83, -0.76, 1.28], [-0.37, -1.73, 0.79], [0.67, 1.06, -2.77]]}, {"site": "O5", "mean": -2.13, "tensor": [[-2.9, 1.33, 0.28], [1.14, -2.23, -0.05], [0.2, -0.19, -1.26]]}], "infrared_active_frequencies_cm-1": [60, 92, 108, 136, 166, 179, 186, 186, 201, 217, 223, 255, 261, 266, 277, 292, 308, 317, 347, 373, 389, 397, 408, 433, 446, 457, 508, 528, 543, 619, 640, 653, 660, 673, 681, 727, 779, 804, 817], "permittivity_that_each_adds": [0.48, 0.02, 0.63, 0.3, 1.51, 0.0, 0.37, 0.03, 0.08, 0.35, 0.7, 0.59, 0.01, 1.03, 0.44, 0.08, 0.12, 0.21, 0.43, 0.0, 0.07, 0.56, 0.0, 0.02, 0.06, 0.0, 0.2, 0.01, 0.06, 0.01, 0.07, 0.36, 0.42, 0.28, 0.05, 0.09, 0.0, 0.01, 0.01], "other_optical_frequencies_cm-1": [], "highest_polar_longitudinal_frequency_cm-1": 827}, "ground_state": {"method": "r²SCAN", "program": "dft", "energy_above_hull_meV_per_atom": 0, "magnetic_order": "none"}, "notes_on_the_results": {"notes": ["Of the 9.70 that the ions add to the mean permittivity, 1.51 comes from the vibration at 166 cm⁻¹ (kinetic energy 69% Te and 31% O) and 1.03 from that at 266 cm⁻¹ (87% O and 13% Te). The lowest vibration that adds 0.1 or more is at 60 cm⁻¹ (63% Te and 37% O), and adds 0.48. The polar vibrations' mean frequency, weighted by what each adds and taken over inverse squares, is 168 cm⁻¹.", "The lowest optical vibration's kinetic energy is 63% Te and 37% O, and the highest one's 95% O."]}, "run_times": {"this_property": ["r²SCAN DFPT Γ-point phonons, permittivity and Born charges with their ground state (14 atoms, 80 k-points, 96-point k-mesh for the field's response in a reduced basis): 4.8 min on 16 vCPUs (AMD EPYC)."]}}